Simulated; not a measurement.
{"formula": "LaRhTeO6", "space_group": "P-31c", "property": "effective masses", "method": {"name": "r²SCAN without spin–orbit coupling or phonons, as the bare bands' conductivity masses, averaged over each edge's carriers at 300 K", "program": "The DFT code and BoltzTraP2 26.3.1"}, "notes": ["A carrier's mass is the harmonic mean over directions.", "The distance to the next band is the least at one k-point, among the states within 0.1 eV of the edge.", "Spin–orbit coupling on its heavy atoms can change the masses markedly.", "Coordinates of k are in the reciprocal axes of the conventional cell.", "The remaining notes are on the crystal's structure and ground state.", "In our tests on compounds of Rh, Ir, Pd, Pt or Au with oxygen or a halogen, the gap in r²SCAN was typically 30 to 50% narrower than HSE06's, which may itself be too wide."], "caution": "Some of these results are doubtful; see the notes after them.", "structure": {"cell": {"a": 5.238, "c": 10.396}, "sites": [["La", "2b", 0, 0, 0], ["Rh", "2c", "1/3", "2/3", 0.25], ["Te", "2d", "2/3", "1/3", 0.25], ["O", "12i", 0.0135, 0.3723, 0.6457]], "relaxed_in": "r²SCAN", "starting_structure": "a calculated one from the Alexandria database"}, "values": {"electron_mass_mₑ": 3.8, "electron_masses_by_direction_mₑ": {"in the ab plane": 3.2, "along c": 5.9}, "electron_density_of_states_mass_mₑ": 9.8, "effective_density_of_conduction_states_at_300_K_per_cm3": 7.7e+20, "conduction_bottom_at": "near k = (0.38, 0.21, 0.5)", "distance_to_the_next_conduction_band_eV": 0.0, "hole_mass_mₑ": 7.6, "hole_masses_by_direction_mₑ": {"in the ab plane": 6.0, "along c": 17}, "hole_density_of_states_mass_mₑ": 21, "effective_density_of_valence_states_at_300_K_per_cm3": 2.4e+21, "valence_top_at": "near k = (0.51, −0.25, 0.31)", "distance_to_the_next_valence_band_eV": 0.0}, "ground_state": {"method": "r²SCAN", "program": "dft", "energy_above_hull_meV_per_atom": 0, "magnetic_order": "none"}, "notes_on_the_results": {"notes": ["HSE06 puts the valence top at M, so the holes' masses may differ from these."], "on_the_method": {"known_error": "We have no test on bands as narrow as its electrons' and holes', whose masses depend strongly on the functional, and whose real carriers often hop as small polarons."}}, "run_times": {"this_property": ["r²SCAN single point with band energies, 2 runs (18 atoms, 48 k-points): 9 s (bands at 1 k-point) and 15 s (bands at 35 k-points) on 4 vCPUs (AMD EPYC).", "r²SCAN single point with band energies, 4 runs (18 atoms, 48 k-points): from 14 s (bands at 164 k-points) to 24 s (bands at 320 k-points) on 16 vCPUs (AMD EPYC), summing to 75 s.", "BoltzTraP2, band interpolation and Boltzmann transport (18 atoms, 11 bands, 405 irreducible k-points): 7 s on 4 vCPUs (AMD EPYC).", "Together these used 22 vCPU-minutes."]}}